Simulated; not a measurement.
{"formula": "LuVO4", "space_group": "I4_1/a", "property": "point defect", "of": {"defect": "Zr on Lu's site"}, "method": {"name": "HSE06 supercell at one k-point, with the atoms held where r²SCAN left them after a search in PBEsol, and corrected for its size", "program": "VASP 6.6.1, with our DFT code for the band gap and the permittivities, and pydefect 0.10.1 for the correction", "known_error": "Twenty donors' levels were 0.13 eV from measured ones on average, but the eight deeper than 0.1 eV were 0.3 off and the worst 1.2."}, "notes": ["Charges from +1 to −1 were calculated, in a supercell of 60 atoms whose images lie 9.6 Å apart. There, at one mean-value k-point, away from Γ, VASP relaxed ten defect structures with PBEsol, and then, with r²SCAN, the best at each charge that the defect held. A relaxation stops, often at its first step in the second functional, once it is predicted to gain under 4 meV more in the first or 8 meV in the second, and that gain is counted. One that runs out of steps may have up to 50 meV left. The size correction (after Kumagai and Oba) uses a static permittivity of 12.2 to 17.7 by axis.", "Only the nearest neighbours are listed, so longer bonds may be left out.", "In such a compound of V, HSE06's gap may be too wide as well as too narrow, and the levels' depths err with it.", "The remaining notes are on the crystal's structure and ground state.", "A real form can lie above another if it is made at high pressure or temperature. DFT can also misrank two forms, as r²SCAN puts rutile above anatase, and hcp Co above bcc.", "In our tests on thirteen oxides of pentavalent V, the gap in r²SCAN was from 13% narrower than the measured one to 30% wider, and more often wider."], "caution": "Some of these results are doubtful; see the notes after them.", "structure": {"origin_choice": 2, "cell": {"a": 4.97, "c": 10.991}, "sites": [["Lu", "4a", 0, 0.25, 0.125], ["V", "4b", 0, 0.25, 0.625], ["O", "16f", 0.1502, 0.006, 0.2938]], "relaxed_in": "r²SCAN", "starting_structure": "a calculated one from the Materials Project"}, "values": {"host_band_gap_eV": 4.17, "stable_charges": [1, 0], "further_charges_may_be_stable": true, "transition_levels": [{"charges": "+1/0", "above_valence_band_eV": 3.08, "below_conduction_band_eV": 1.09}]}, "ground_state": {"method": "r²SCAN", "program": "our DFT code", "energy_above_hull_meV_per_atom": 21, "magnetic_order": "none"}, "notes_on_the_results": {"notes": ["VASP then ran HSE06 on two of the defect's structures and on the perfect cell, with the atoms held. Those are the states that were stable in r²SCAN or might become so, with any other spin that lay lowest in PBEsol but that neither of the two could hold, and the hybrid hasn't tested any other charge. The valence-band top is the perfect cell's highest level, moved by r²SCAN's step from its k-point to the true top, and the gap of 4.2 eV is HSE06's by our DFT code.", "As the Fermi level rises through the gap, the defect's charge goes from +1 to 0. (+1/0) lies 3.08 eV above the valence-band top and 1.09 eV below the conduction-band bottom. No negative state was found to be stable in the gap (but no starting structure put a second electron into the first one's distortion).", "Counting from the valence-band top, the study from r²SCAN's energies, in the same gap, has (+1/0) at 3.34 eV. That study's energy at a charge of 0 isn't plain r²SCAN's, whose self-interaction tends to spread a carrier. The trapped electron's energy is taken from its orbital, as calculated in the same structure without that carrier.", "At a charge of +1, it has 8 O at 2.18 to 2.27 Å, where Lu had 8 O at 2.30 to 2.34 Å. At a charge of 0, with one unpaired electron and 91% of the atoms' spin on one V, it has 8 O at 2.08 to 2.30 Å, where Lu had 8 O at 2.30 to 2.34 Å.", "At a charge of 0, HSE06 leaves a force of 0.8 eV/Å, net of any in the perfect cell, on an atom, so that state might gain up to some tenths of an eV by relaxing. With self-interaction taken out, the study in r²SCAN traps an electron 0.84 eV from the conduction-band bottom, at a charge of 0. Methods can differ by half an eV or more on such a carrier, even on one structure.", "Where Zr has a partly filled d or f shell, its levels are less sure, since its structures and spins come from semilocal functionals, and a hybrid too can misplace such a shell. At a charge of −1 the extra electrons spread widely from each of the search's usual starting structures that settled in PBEsol, whose conduction band lies too low. So four distorted starting structures were relaxed again at a k-point where that band lies 0.11 eV higher. None gave a settled structure with those electrons localised in the gap. A DX centre isn't ruled out.", "The remaining notes are on the crystal's structure and ground state.", "The crystal's relaxation began in space group C2/c with 12 atoms in the primitive cell, and ended within 0.03 Å of the higher symmetry of space group I4_1/a.", "The crystal lies 21 meV per atom above another structure of this formula, a measured one (COD 9013518) in space group I4_1/amd."]}, "run_times": {"this_property": ["Our DFT code, r²SCAN single point (12 atoms, 75 k-points): 6 s on 4 vCPUs (AMD EPYC).", "Our DFT code, HSE06 single point with band energies (12 atoms, 75 k-points, bands at 2 k-points): 39 s on 16 vCPUs (AMD EPYC).", "Our DFT code, r²SCAN single point with band energies (12 atoms, 128 k-points, bands at 4 k-points): 9 s on 4 vCPUs (AMD EPYC).", "Our DFT code, r²SCAN DFPT Γ-point phonons, permittivity and Born charges with their ground state (12 atoms, 128 k-points, further k-points of its own for the field's response): 24 s on 16 vCPUs (AMD EPYC).", "pydefect, finite-size charge corrections, 19 runs: 2 to 3 s each on 4 vCPUs, summing to 40 s.", "Its runs, timed or not, include those on the perfect crystal, and the semilocal search for the defect's structures."]}}